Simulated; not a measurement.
{"formula": "Y2Co(SO4)2(TeO3)2", "space_group": "P-1", "property": "magnetic ordering temperature, exchange couplings and magnons", "method": {"name": "r²SCAN+U (U = 2.3 eV on Co) fit to collinear orders' energies, with a classical Monte Carlo", "program": "The DFT code and UppASD 6.0.2", "known_error": "On oxides and fluorides with a U it was mostly too low, and came within a quarter of the measured ordering temperature for 7 of 9 in our first test but only 1 of 11 in a second, where it gave 0.1 to 2 times the measured one, and it was far too high for a ferromagnetic iodide."}, "notes": ["These values belong to the calculated collinear order, which may well not be the real one, and another order would have others.", "The couplings are from the energies of collinear orders, with the relaxed crystal held. 14 runs were made, in cells of up to 42 atoms. The k-meshes have 18 to 24 points.", "The model leaves out anisotropy, which can hold a collinear order against a small gain.", "The Curie–Weiss temperature is much rougher than an ordering temperature, and can have the wrong sign where couplings compete.", "A coupling's neighbours are the number of such pairs that an atom of its first site has, on average.", "With the same couplings, quantum spins S would have mean-field and Curie–Weiss temperatures (S + 1)/S times as large as these classical ones.", "With a U the couplings and magnons may still be too strong. Classical spins order too low, which can hide that in the temperature.", "The values leave out spin–orbit coupling.", "The remaining notes are on the crystal's structure and ground state.", "A crystal with this formula and space group has been made, but this one began from another, predicted structure, and needn't have the same arrangement of atoms.", "In our tests on oxides, the gap in r²SCAN with a U missed measured ones by 0.5 eV on average, and was about as often too wide as too narrow.", "r²SCAN+U can choose the wrong magnetic order, or give one to a crystal that really has none."], "caution": "Some of these results are doubtful; see the notes after them.", "values": {"curie_temperature_K": null, "mean_field_temperature_K": null, "curie_weiss_temperature_K": -2.8, "model_keeps_the_order": false, "magnon_bandwidth_meV": null, "mean_spins_with_what_they_induce_μB": {"Co": 3.0}, "chief_couplings": [{"pair": "Co–Co", "distance_Å": 5.45, "neighbours": 2, "J_meV": -0.35}, {"pair": "Co–Co", "distance_Å": 8.08, "neighbours": 2, "J_meV": -0.01}, {"pair": "Co–Co", "distance_Å": 8.08, "neighbours": 2, "J_meV": 0.0}, {"pair": "Co–Co", "distance_Å": 8.28, "neighbours": 2, "J_meV": 0.0}, {"pair": "Co–Co", "distance_Å": 8.6, "neighbours": 2, "J_meV": 0.0}, {"pair": "Co–Co", "distance_Å": 8.94, "neighbours": 2, "J_meV": 0.0}, {"pair": "Co–Co", "distance_Å": 9.27, "neighbours": 2, "J_meV": 0.0}]}, "structure": {"cell": {"a": 5.449, "b": 8.075, "c": 8.086, "alpha": 112.87, "beta": 96.01, "gamma": 107.41}, "sites": [["Y", "2i", 0.3409, 0.473, 0.2648], ["Co", "1a", 0, 0, 0], ["Te", "2i", 0.3719, 0.8515, 0.7365], ["S", "2i", 0.0788, 0.2689, 0.7788], ["O", "2i", 0.0418, 0.9186, 0.2162], ["O", "2i", 0.0547, 0.762, 0.8015], ["O", "2i", 0.1317, 0.6931, 0.3142], ["O", "2i", 0.2075, 0.4272, 0.9678], ["O", "2i", 0.2845, 0.2611, 0.673], ["O", "2i", 0.3697, 0.6089, 0.5737], ["O", "2i", 0.4018, 0.1625, 0.0788]], "relaxed_in": "r²SCAN+U (U = 2.3 eV on Co)", "starting_structure": "a calculated one from the Alexandria database"}, "ground_state": {"method": "r²SCAN+U", "program": "dft", "energy_above_hull_meV_per_atom": 0, "magnetic_order": "ferromagnetic", "kind_of_order_is_decided_in_this_method": false}, "notes_on_the_results": {"notes": ["They are fitted to E = −Σ J e·e over pairs of unit vectors, so a positive J favours parallel spins. There are 7 couplings, out to 9.3 Å, which take in those of longer bonds. They have as many terms as there are energies, so nothing tests the fit. One of the orders lies 0.72 meV per spin below the calculated order.", "All of one atom's couplings add up to: Co −0.72 meV.", "Cooled in UppASD, the model ends in another collinear order, 0.72 meV per spin below this order. In that state the Co–Co pairs at 5.45 Å that are parallel in this order have a mean cosine of −1.00, and the Co–Co pairs at 8.08 Å that are parallel in this order have a mean cosine of −1.00.", "In a classical Monte Carlo (UppASD) the cooled state orders at 0.59 K, against 2.8 K in mean field. Since that state isn't the collinear order that was calculated, neither of its temperatures is given as a value. In one direction its order has next to no stiffness, since its layers or chains are hardly coupled or since couplings cancel, and a lone layer or chain of such spins never quite orders. So the Monte Carlo's figure is only an estimate: the temperature at which the order spreads across the finite sample that was simulated, or across one of its layers. Whether and where the real crystal orders would depend on its anisotropy and on quantum fluctuations, which are left out.", "The remaining notes are on the crystal's structure and ground state.", "The magnetic order is undecided, since the lowest states are too close to rank with confidence.", "The gap depends on the order: in r²SCAN+U and on the same k-points, another state, with opposed spins and no net moment, has a gap that is 0.11 eV wider."]}, "run_times": {"this_property": ["r²SCAN+U single point, 14 runs (42 atoms, spin-polarised): from 18 s to 27 s (both of those: 18 k-points) on 16 vCPUs (AMD EPYC), summing to 5.2 min.", "UppASD, classical Heisenberg Monte Carlo temperature scan with the model's ground state (1 spin and 7 couplings per cell, supercells of some thousands of spins): 38 s on 16 vCPUs (AMD EPYC).", "Together these used 93 vCPU-minutes."]}}